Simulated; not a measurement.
{"formula": "BaSrBiSbO6", "space_group": "P-1", "property": "electric field gradients and quadrupole couplings", "method": {"name": "r²SCAN", "program": "dft", "known_error": "In our tests on 74 crystals, 83 quadrupole couplings of various elements lay typically 10% from the measured ones, and within 25% four times in five, though small ones can be far off."}, "notes": ["The gradients are for atoms at rest. Vzz is the tensor's principal value of largest size. A coupling is the size of eQVzz/h, for the isotope's tabulated quadrupole moment Q (Stone, IAEA, INDC(NDS)-0833, 2021, and for Bi arXiv:2503.19488). A site's number counts its element's sites in the structure's order. The gradients are calculated with harder PAW data than usual, which can change the gradients at elements other than Bi by about a tenth.", "Spin–orbit coupling is left out, which can move the gradients at and beside Bi and Sb. In our tests it moved some heavy elements' by next to nothing, and Bi's in Bi₂Se₃ by over half.", "The remaining notes are on the crystal's structure and ground state.", "With spin–orbit coupling a gap in r²SCAN is usually too narrow, so it needn't be nearer the real one than the gap without."], "structure": {"cell": {"a": 5.999, "b": 6.007, "c": 8.468, "alpha": 89.58, "beta": 89.41, "gamma": 89.85}, "sites": [["Ba", "2i", 0.0041, 0.5198, 0.2505], ["Sr", "2i", 0.4905, 0.0302, 0.2476], ["Bi", "1a", 0, 0, 0], ["Bi", "1h", 0.5, 0.5, 0.5], ["Sb", "1b", 0, 0, 0.5], ["Sb", "1e", 0.5, 0.5, 0], ["O", "2i", 0.0861, 0.9965, 0.7289], ["O", "2i", 0.2075, 0.2542, 0.462], ["O", "2i", 0.2378, 0.299, 0.0275], ["O", "2i", 0.2557, 0.7955, 0.4502], ["O", "2i", 0.3098, 0.7691, 0.0454], ["O", "2i", 0.439, 0.5389, 0.77]], "relaxed_in": "r²SCAN", "starting_structure": "a calculated one from the Alexandria database"}, "values": {"sites": {"Ba": {"Vzz_1e21_V_per_m2": -5.92, "asymmetry": 0.56, "isotope": "137Ba", "quadrupole_coupling_size_MHz": 33.8, "highest_NQR_line_MHz": 17.7}, "Sr": {"Vzz_1e21_V_per_m2": -6.14, "asymmetry": 0.25, "isotope": "87Sr", "quadrupole_coupling_size_MHz": 45.3, "highest_NQR_line_MHz": 7.51}, "Bi1": {"Vzz_1e21_V_per_m2": -2.05, "asymmetry": 0.44, "Vzz_axis": "at 71° to its shortest bond (to O)", "isotope": "209Bi", "quadrupole_coupling_size_MHz": 20.9, "highest_NQR_line_MHz": 3.43}, "Bi2": {"Vzz_1e21_V_per_m2": 2.4, "asymmetry": 0.2, "Vzz_axis": "at 48° to its shortest bond (to O)", "isotope": "209Bi", "quadrupole_coupling_size_MHz": 24.4, "highest_NQR_line_MHz": 4.06}, "Sb1": {"Vzz_1e21_V_per_m2": -1.41, "asymmetry": 0.34, "isotope": "121Sb", "quadrupole_coupling_size_MHz": 18.6, "highest_NQR_line_MHz": 5.46}, "Sb2": {"Vzz_1e21_V_per_m2": -1.71, "asymmetry": 0.41, "isotope": "121Sb", "quadrupole_coupling_size_MHz": 22.4, "highest_NQR_line_MHz": 6.52}, "O1": {"Vzz_1e21_V_per_m2": 9.03, "asymmetry": 0.06, "isotope": "17O", "quadrupole_coupling_size_MHz": 5.59, "highest_NQR_line_MHz": 1.68}, "O2": {"Vzz_1e21_V_per_m2": 9.24, "asymmetry": 0.13, "isotope": "17O", "quadrupole_coupling_size_MHz": 5.72, "highest_NQR_line_MHz": 1.71}, "O3": {"Vzz_1e21_V_per_m2": 9.42, "asymmetry": 0.12, "isotope": "17O", "quadrupole_coupling_size_MHz": 5.83, "highest_NQR_line_MHz": 1.74}, "O4": {"Vzz_1e21_V_per_m2": 9.14, "asymmetry": 0.08, "isotope": "17O", "quadrupole_coupling_size_MHz": 5.66, "highest_NQR_line_MHz": 1.69}, "O5": {"Vzz_1e21_V_per_m2": 9.1, "asymmetry": 0.06, "isotope": "17O", "quadrupole_coupling_size_MHz": 5.63, "highest_NQR_line_MHz": 1.69}, "O6": {"Vzz_1e21_V_per_m2": 9.48, "asymmetry": 0.1, "isotope": "17O", "quadrupole_coupling_size_MHz": 5.87, "highest_NQR_line_MHz": 1.76}}}, "ground_state": {"method": "r²SCAN", "program": "dft", "energy_above_hull_meV_per_atom": 19, "magnetic_order": "none"}, "notes_on_the_results": {"notes": ["By Löwdin's projections, Bi1's p orbital along the axis of Vzz holds 0.53 electrons, and the two across it 0.51 each on average; Bi2's p orbital along the axis of Vzz holds 0.52 electrons, and the two across it 0.52 each on average. These counts move charge from anions to cations, so they compare only between sites with like neighbours, and to about 0.03 electron. In our tests an imbalance of under 0.2 electron followed the gradient poorly.", "The remaining notes are on the crystal's structure and ground state.", "Without spin–orbit coupling, a wide gap in r²SCAN of an oxide of Bi is typically within about 10% of the measured edge of absorption."]}, "run_times": {"this_property": ["r²SCAN single point with electric field gradients (20 atoms, 120 k-points, 800 eV cutoff): 35 s on 16 vCPUs (AMD EPYC).", "r²SCAN single point (20 atoms, 120 k-points): 18 s on 16 vCPUs (AMD EPYC).", "Together these used 14 vCPU-minutes."]}}